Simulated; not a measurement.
{"formula": "BaPtAs2", "space_group": "Cmcm", "property": "electric field gradients and quadrupole couplings", "method": {"name": "r²SCAN", "program": "dft", "known_error": "In our tests on 74 crystals, 83 quadrupole couplings of various elements lay typically 10% from the measured ones, and within 25% four times in five, though small ones can be far off."}, "notes": ["The gradients are for atoms at rest. Vzz is the tensor's principal value of largest size. A coupling is the size of eQVzz/h, for the isotope's tabulated quadrupole moment Q (Stone, IAEA, INDC(NDS)-0833, 2021). A site's number counts its element's sites in the structure's order.", "Spin–orbit coupling is left out, which can move the gradients at and beside Pt. In our tests it moved some heavy elements' by next to nothing, and Bi's in Bi₂Se₃ by over half."], "caution": "Some of these results are doubtful; see the notes after them.", "values": {"sites": {"Ba": {"Vzz_1e21_V_per_m2": -1.22, "asymmetry": 0.96, "isotope": "137Ba", "quadrupole_coupling_size_MHz": 6.96, "highest_NQR_line_MHz": 3.98}, "Pt": {"Vzz_1e21_V_per_m2": null}, "As1": {"Vzz_1e21_V_per_m2": -23.7, "asymmetry": 0.97, "isotope": "75As", "quadrupole_coupling_size_MHz": 179, "highest_NQR_line_MHz": 102}, "As2": {"Vzz_1e21_V_per_m2": -10.4, "asymmetry": 0.36, "Vzz_axis": "along b", "isotope": "75As", "quadrupole_coupling_size_MHz": 77.9, "highest_NQR_line_MHz": 39.8}}}, "structure": {"cell": {"a": 4.708, "b": 17.192, "c": 4.647}, "sites": [["Ba", "4c", 0, 0.1049, 0.25], ["Pt", "4c", 0, 0.3114, 0.25], ["As", "4c", 0, 0.4612, 0.25], ["As", "4c", 0, 0.7495, 0.25]], "relaxed_in": "r²SCAN", "starting_structure": "a calculated one from the Materials Project"}, "ground_state": {"method": "r²SCAN", "program": "dft", "energy_above_hull_meV_per_atom": 27, "magnetic_order": "none"}, "notes_on_the_results": {"notes": ["In 10²¹ V/m², Vzz comes out as +3.75 (asymmetry 0.77) at Pt. That isn't given as a value, since it's what is left of large parts that cancel, on which our codes have disagreed.", "By Löwdin's projections, As1's p orbital along the axis of Vzz holds 1.40 electrons, and the two across it 1.06 each on average; As2's p orbital along the axis of Vzz holds 1.27 electrons, and the two across it 1.11 each on average. These counts move charge from anions to cations, so they compare only between sites with like neighbours, and to about 0.03 electron. In our tests such counts followed large changes of a gradient, but not always those of about 10%.", "At Ba, a coarser mesh of k-points may change the gradient by up to a quarter, or by 0.04 × 10²¹ V/m² where it is small.", "Where the asymmetry is near 1, Vzz's sign and axis say little."]}, "run_times": {"this_property": ["r²SCAN single point with electric field gradients, 2 runs (8 atoms): 13 s (2,240 k-points) and 15 s (1,080 k-points) on 16 vCPUs (AMD EPYC).", "r²SCAN single point (8 atoms, 512 k-points): 23 s on 4 vCPUs (AMD EPYC).", "Together these used 9.0 vCPU-minutes."]}}